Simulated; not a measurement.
{"formula": "TiV2Rh9", "space_group": "P4/mmm", "property": "Bader charges", "method": {"name": "r²SCAN, with Bader's analysis of the density", "program": "our DFT code", "known_error": "In our tests on over 100 crystals, our DFT code's and VASP's mean charges of an element differed by 0.01 e in the median, and by about 0.3 e at most, in perchlorates, where our DFT code's match a calculation with all the electrons."}, "notes": ["Sites are numbered by element in the order of the structure's list, and are given only where an element's atoms differ by 0.05 e or more.", "A Bader charge is not an oxidation state: in a salt it's usually smaller, and in an alloy it also counts how the atoms share the space.", "Our own script averages the atoms' charges, and gives any maximum of the density on a bond between two like atoms of a non-metal or metalloid to those atoms.", "Electrons between the atoms, as in an electride, count as an atom's unless the density has a maximum there."], "structure": {"cell": {"a": 3.788, "c": 11.376}, "sites": [["Ti", "1a", 0, 0, 0], ["V", "2g", 0, 0, 0.3323], ["Rh", "1c", 0.5, 0.5, 0], ["Rh", "2e", 0, 0.5, 0.5], ["Rh", "2h", 0.5, 0.5, 0.3353], ["Rh", "4i", 0, 0.5, 0.1718]], "relaxed_in": "r²SCAN", "starting_structure": "a calculated one from the Alexandria database"}, "values": {"mean_charges_e": {"Ti": 1.56, "V": 1.3, "Rh": -0.46}, "charges_of_unlike_sites_e": {"Rh1": -0.56, "Rh2": -0.42, "Rh3": -0.42, "Rh4": -0.48}, "mean_basin_volumes_Å3": {"Ti": 8.9, "V": 9.1, "Rh": 15.1}}, "ground_state": {"method": "r²SCAN", "program": "our DFT code", "energy_above_hull_meV_per_atom": 0, "magnetic_order": "none"}, "run_times": {"this_property": ["Our DFT code, r²SCAN single point with Bader charges (12 atoms, 486 k-points): 30 s on 4 vCPUs (AMD EPYC)."]}}